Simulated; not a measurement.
{"series": "On fluorides and fluorinated surfaces, CCl₄ hands one Cl to a metal atom, and leaves with one of the surface's halogen atoms", "what_changes": "the surface", "about": "These values are gathered from the members' own records, and the series may have further members that aren't given here. A pair of members is compared in the methods that have both. The methods disagree on it if two put it in opposite orders, each by more than any stated margin, and it's otherwise too close to tell if one is within that margin. Signs are counted likewise. A percentage is null where the mean size is within the margin. Agreement between methods doesn't show that they're right.", "quantities": [{"quantity": "the barrier from the lowest earlier minimum on the surface to the saddle, in eV"}, {"quantity": "the largest rise on the whole way from the reactants to the products, any desorption included, in eV"}, {"quantity": "the saddle's energy from the gas, in eV"}, {"quantity": "the adsorption energy, in eV", "methods_and_checks": [{"for": ["GaF₃(01-12) at its fivefold site", "HfF₄(100)", "InF₃(01-12)", "LaF₃(0001)", "LiF(100)", "ScF₃(100) at its fivefold site", "ZnF₂(110)", "amorphous AlOF", "amorphous Al₂O₃ with 7.2 F per nm²", "amorphous HfF₄", "amorphous HfO₂ with 6.7 F per nm²", "fluorinated monoclinic HfO₂(-111), with 18.3 F per nm²", "fluorinated monoclinic ZrO₂(-111), with 18.0 F per nm²", "fluorinated wurtzite ZnO(10-10), with 11.9 F per nm²", "fluorinated α-Al₂O₃(0001), with 10.2 F per nm²", "fluorinated α-Al₂O₃(0001), with 15.3 F per nm²", "fluorinated β-Ga₂O₃(010), with 11.6 F per nm²", "α-AlF₃(01-12) at its fivefold site", "α-AlF₃(01-12) at its sixfold site", "α-AlF₃(01-12) with one added AlF₃ unit", "β-ZrF₄(-111)", "β-ZrF₄(100)", "β-ZrF₄(100) with one added ZrF₄ unit"], "about": "A model of a step in thermal atomic layer etching. Materials and reagents are varied systematically, so this pair needn't be a known or workable etch. A star marks what is bound to the surface. Each gas is the one written molecule, though some would condense or form dimers, as those of Al and Ga do strongly. Plane-wave PAW DFT on slabs in the DFT code, with no zero-point terms. A learned potential proposed the structures, r²SCAN+rVV10 converged them, and any other method is a single point on those. This sort missed our check against the temperatures at which chlorosilanes begin to exchange Cl for F on fluoride powders, which tests only an order. Over 14 cases, the path's highest point over the free reagent in r²SCAN+rVV10 put 16 of 22 like pairs (73%) in the measured order, where the mark was 75% and chance gives 50%. No other reagent or sort of surface was tested. Si(CH₃)₄, which doesn't react, lay above SiCl₄ on 5 of the 5 fluorides that have both values, where the mark was 5 of 6. No single step's measured barrier was found. RPBE has no dispersion term, so can put a state that dispersion binds, as it does a large adsorbed molecule, far too high. The methods' agreement is therefore also counted without it. A search with twice the effort and another seed led DFT to a highest saddle or a product over 0.1 eV lower in 8 of 28 repeated cases (by up to 1.19 eV), and to another sort of outcome in 3. On bare oxides alone, it found a lower one in 4 of 7. "}, {"for": ["amorphous SiO₂ with 4.1 F per nm²", "α-cristobalite SiO₂(101) with 4.9 F per nm²"], "about": "A model of a step in thermal atomic layer etching. Materials and reagents are varied systematically, so this pair needn't be a known or workable etch. A star marks what is bound to the surface. Each gas is the one written molecule, though some would condense or form dimers, as those of Al and Ga do strongly. Plane-wave PAW DFT on slabs in the DFT code, with no zero-point terms. A learned potential proposed the structures, r²SCAN+rVV10 converged them, and any other method is a single point on those. This sort missed our check against the temperatures at which chlorosilanes begin to exchange Cl for F on fluoride powders, which tests only an order. Over 14 cases, the path's highest point over the free reagent in r²SCAN+rVV10 put 16 of 22 like pairs (73%) in the measured order, where the mark was 75% and chance gives 50%. No other reagent or sort of surface was tested. Si(CH₃)₄, which doesn't react, lay above SiCl₄ on 5 of the 5 fluorides that have both values, where the mark was 5 of 6. No single step's measured barrier was found. RPBE has no dispersion term, so can put a state that dispersion binds, as it does a large adsorbed molecule, far too high. The methods' agreement is therefore also counted without it. A value “on a cluster” is a hybrid's on the slab, corrected to the named method on a cluster that is cut from it, and so isn't independent of that hybrid's. A search with twice the effort and another seed led DFT to a highest saddle or a product over 0.1 eV lower in 8 of 28 repeated cases (by up to 1.19 eV), and to another sort of outcome in 3. On bare oxides alone, it found a lower one in 4 of 7. "}], "members": [{"member": "GaF₃(01-12) at its fivefold site", "note": "F* + CCl₄ → Cl* + CFCl₃. Once the gas had left, the ligand moved to another atom. Its own record lists a doubt.", "r²SCAN+rVV10": -0.79, "HSE06-D3(BJ)": -0.58, "rev-vdW-DF2": -0.57, "RPBE": 0.41}, {"member": "HfF₄(100)", "note": "F* + CCl₄ → Cl* + CFCl₃.", "HSE06-D3(BJ)": -0.48, "rev-vdW-DF2": -0.38, "RPBE": 0.68, "ωB97M-V": -0.58}, {"member": "InF₃(01-12)", "note": "F* + CCl₄ → Cl* + CFCl₃. Its own record lists a doubt.", "r²SCAN+rVV10": -0.44, "HSE06-D3(BJ)": -0.4, "rev-vdW-DF2": -0.3, "RPBE": 0.32}, {"member": "LaF₃(0001)", "note": "F* + CCl₄ → Cl* + CFCl₃. Its own record lists a doubt.", "r²SCAN+rVV10": -0.56, "HSE06-D3(BJ)": -0.61, "rev-vdW-DF2": -0.44, "RPBE": 0.29}, {"member": "LiF(100)", "note": "F* + CCl₄ → Cl* + CFCl₃. Its own record lists a doubt.", "r²SCAN+rVV10": -0.4, "HSE06-D3(BJ)": -0.56, "rev-vdW-DF2": -0.29, "RPBE": 0.27}, {"member": "ScF₃(100) at its fivefold site", "note": "F* + CCl₄ → Cl* + CFCl₃. Its own record lists a doubt.", "r²SCAN+rVV10": -0.7, "HSE06-D3(BJ)": -0.65, "rev-vdW-DF2": -0.53, "RPBE": 0.2}, {"member": "ZnF₂(110)", "note": "F* + CCl₄ → Cl* + CFCl₃. Its own record lists a doubt.", "r²SCAN+rVV10": -0.81, "HSE06-D3(BJ)": -0.67, "rev-vdW-DF2": -0.57, "RPBE": 0.4}, {"member": "amorphous AlOF", "note": "F* + CCl₄ → Cl* + CFCl₃. Its starting surface lies 0.2 eV above its lowest form. Its own record lists a doubt.", "r²SCAN+rVV10": -0.56, "HSE06-D3(BJ)": -0.56, "rev-vdW-DF2": -0.44, "RPBE": 0.31}, {"member": "amorphous Al₂O₃ with 7.2 F per nm²", "note": "F* + CCl₄ → Cl* + CFCl₃. It's on the prepared surface, which can rebuild to a lower form. Its own record lists a doubt.", "r²SCAN+rVV10": -0.6, "HSE06-D3(BJ)": -0.66, "rev-vdW-DF2": -0.5, "RPBE": 0.18}, {"member": "amorphous HfF₄", "note": "F* + CCl₄ → Cl* + CFCl₃. Its own record lists a doubt.", "r²SCAN+rVV10": -0.49, "HSE06-D3(BJ)": -0.45, "rev-vdW-DF2": -0.34, "RPBE": 0.41, "ωB97M-V": -0.49}, {"member": "amorphous HfO₂ with 6.7 F per nm²", "note": "F* + CCl₄ → Cl* + CFCl₃. The whole face can rebuild to a lower form. Its starting surface lies 0.2 eV above its lowest form. The gap all but closes on the way. Its own record lists a doubt.", "r²SCAN+rVV10": -0.78, "HSE06-D3(BJ)": -0.85, "rev-vdW-DF2": -0.6, "RPBE": 0.37}, {"member": "amorphous SiO₂ with 4.1 F per nm²", "note": "F* + CCl₄ → Cl* + CFCl₃. It's on the prepared surface, which can rebuild to a lower form. Its own record lists a doubt.", "r²SCAN+rVV10": -0.5, "CCSD(T) on a cluster": -0.55, "HSE06-D3(BJ)": -0.56, "rev-vdW-DF2": -0.42, "RPBE": 0.39, "ωB97M-V on a cluster": -0.56}, {"member": "fluorinated monoclinic HfO₂(-111), with 18.3 F per nm²", "note": "F* + CCl₄ → Cl* + CFCl₃. It's on the prepared surface, which can rebuild to a lower form. Its own record lists a doubt.", "r²SCAN+rVV10": -0.47, "HSE06-D3(BJ)": -0.51, "rev-vdW-DF2": -0.35, "RPBE": 0.26, "ωB97M-V": -0.49}, {"member": "fluorinated monoclinic ZrO₂(-111), with 18.0 F per nm²", "note": "F* + CCl₄ → Cl* + CFCl₃. It's on the prepared surface, which can rebuild to a lower form. Its own record lists a doubt.", "r²SCAN+rVV10": -0.46, "HSE06-D3(BJ)": -0.53, "rev-vdW-DF2": -0.35, "RPBE": 0.33}, {"member": "fluorinated wurtzite ZnO(10-10), with 11.9 F per nm²", "note": "F* + CCl₄ → Cl* + CFCl₃. It's on the prepared surface, which can rebuild to a lower form. Its own record lists a doubt.", "r²SCAN+rVV10": -0.52, "HSE06-D3(BJ)": -0.47, "rev-vdW-DF2": -0.35, "RPBE": 0.45}, {"member": "fluorinated α-Al₂O₃(0001), with 10.2 F per nm²", "note": "F* + CCl₄ → Cl* + CFCl₃. It's on the prepared surface, which can rebuild to a lower form. Its own record lists a doubt.", "r²SCAN+rVV10": -0.43, "HSE06-D3(BJ)": -0.4, "rev-vdW-DF2": -0.28, "RPBE": 0.41, "ωB97M-V": -0.42}, {"member": "fluorinated α-Al₂O₃(0001), with 15.3 F per nm²", "note": "F* + CCl₄ → Cl* + CFCl₃. The gap all but closes on the way. Its own record lists a doubt.", "r²SCAN+rVV10": -0.3, "HSE06-D3(BJ)": -0.38, "rev-vdW-DF2": -0.25, "RPBE": 0.18}, {"member": "fluorinated β-Ga₂O₃(010), with 11.6 F per nm²", "note": "F* + CCl₄ → Cl* + CFCl₃. Once the gas had left, the ligand moved to another atom. It's on the prepared surface, which can rebuild to a lower form. Its own record lists a doubt.", "r²SCAN+rVV10": -0.68, "HSE06-D3(BJ)": -0.58, "rev-vdW-DF2": -0.47, "RPBE": 0.55, "ωB97M-V": -0.61}, {"member": "α-AlF₃(01-12) at its fivefold site", "note": "F* + CCl₄ → Cl* + CFCl₃. Once the gas had left, the ligand moved to another atom. Its own record lists a doubt.", "r²SCAN+rVV10": -0.69, "HSE06-D3(BJ)": -0.56, "rev-vdW-DF2": -0.51, "RPBE": 0.39}, {"member": "α-AlF₃(01-12) at its sixfold site", "note": "F* + CCl₄ → Cl* + CFCl₃. Its own record lists a doubt.", "r²SCAN+rVV10": -0.69, "HSE06-D3(BJ)": -0.56, "rev-vdW-DF2": -0.51, "RPBE": 0.4, "ωB97M-V": -0.62}, {"member": "α-AlF₃(01-12) with one added AlF₃ unit", "note": "F* + CCl₄ → Cl* + CFCl₃. Its own record lists a doubt.", "r²SCAN+rVV10": -0.73, "HSE06-D3(BJ)": -0.61, "rev-vdW-DF2": -0.54, "RPBE": 0.44, "ωB97M-V": -0.68}, {"member": "α-cristobalite SiO₂(101) with 4.9 F per nm²", "note": "F* + CCl₄ → Cl* + CFCl₃. Its own record lists a doubt.", "r²SCAN+rVV10": -0.37, "CCSD(T) on a cluster": -0.36, "HSE06-D3(BJ)": -0.37, "rev-vdW-DF2": -0.29, "RPBE": 0.26, "ωB97M-V on a cluster": -0.38}, {"member": "β-ZrF₄(-111)", "note": "F* + CCl₄ → Cl* + CFCl₃. Its own record lists a doubt.", "r²SCAN+rVV10": -0.59, "HSE06-D3(BJ)": -0.54, "rev-vdW-DF2": -0.42, "RPBE": 0.46}, {"member": "β-ZrF₄(100)", "note": "F* + CCl₄ → Cl* + CFCl₃.", "r²SCAN+rVV10": -0.58, "HSE06-D3(BJ)": -0.47, "rev-vdW-DF2": -0.35, "RPBE": 0.7, "ωB97M-V": -0.54}, {"member": "β-ZrF₄(100) with one added ZrF₄ unit", "note": "F* + CCl₄ → Cl* + CFCl₃. Its starting surface lies 0.1 eV above its lowest form. Its own record lists a doubt.", "r²SCAN+rVV10": -0.62, "HSE06-D3(BJ)": -0.51, "rev-vdW-DF2": -0.37, "RPBE": 0.74, "ωB97M-V": -0.58}]}, {"quantity": "the reaction energy, in eV", "methods_and_checks": [{"for": ["GaF₃(01-12) at its fivefold site", "HfF₄(100)", "InF₃(01-12)", "LaF₃(0001)", "LiF(100)", "ScF₃(100) at its fivefold site", "ZnF₂(110)", "amorphous AlOF", "amorphous Al₂O₃ with 7.2 F per nm²", "amorphous HfF₄", "amorphous HfO₂ with 6.7 F per nm²", "fluorinated monoclinic HfO₂(-111), with 18.3 F per nm²", "fluorinated monoclinic ZrO₂(-111), with 18.0 F per nm²", "fluorinated wurtzite ZnO(10-10), with 11.9 F per nm²", "fluorinated α-Al₂O₃(0001), with 10.2 F per nm²", "fluorinated α-Al₂O₃(0001), with 15.3 F per nm²", "fluorinated β-Ga₂O₃(010), with 11.6 F per nm²", "α-AlF₃(01-12) at its fivefold site", "α-AlF₃(01-12) at its sixfold site", "α-AlF₃(01-12) with one added AlF₃ unit", "β-ZrF₄(-111)", "β-ZrF₄(100)", "β-ZrF₄(100) with one added ZrF₄ unit"], "about": "A model of a step in thermal atomic layer etching. Materials and reagents are varied systematically, so this pair needn't be a known or workable etch. A star marks what is bound to the surface. Each gas is the one written molecule, though some would condense or form dimers, as those of Al and Ga do strongly. Plane-wave PAW DFT on slabs in the DFT code, with no zero-point terms. A learned potential proposed the structures, r²SCAN+rVV10 converged them, and any other method is a single point on those. This sort missed our check against the temperatures at which chlorosilanes begin to exchange Cl for F on fluoride powders, which tests only an order. Over 14 cases, the path's highest point over the free reagent in r²SCAN+rVV10 put 16 of 22 like pairs (73%) in the measured order, where the mark was 75% and chance gives 50%. No other reagent or sort of surface was tested. Si(CH₃)₄, which doesn't react, lay above SiCl₄ on 5 of the 5 fluorides that have both values, where the mark was 5 of 6. No single step's measured barrier was found. RPBE has no dispersion term, so can put a state that dispersion binds, as it does a large adsorbed molecule, far too high. The methods' agreement is therefore also counted without it. A search with twice the effort and another seed led DFT to a highest saddle or a product over 0.1 eV lower in 8 of 28 repeated cases (by up to 1.19 eV), and to another sort of outcome in 3. On bare oxides alone, it found a lower one in 4 of 7. "}, {"for": ["amorphous SiO₂ with 4.1 F per nm²", "α-cristobalite SiO₂(101) with 4.9 F per nm²"], "about": "A model of a step in thermal atomic layer etching. Materials and reagents are varied systematically, so this pair needn't be a known or workable etch. A star marks what is bound to the surface. Each gas is the one written molecule, though some would condense or form dimers, as those of Al and Ga do strongly. Plane-wave PAW DFT on slabs in the DFT code, with no zero-point terms. A learned potential proposed the structures, r²SCAN+rVV10 converged them, and any other method is a single point on those. This sort missed our check against the temperatures at which chlorosilanes begin to exchange Cl for F on fluoride powders, which tests only an order. Over 14 cases, the path's highest point over the free reagent in r²SCAN+rVV10 put 16 of 22 like pairs (73%) in the measured order, where the mark was 75% and chance gives 50%. No other reagent or sort of surface was tested. Si(CH₃)₄, which doesn't react, lay above SiCl₄ on 5 of the 5 fluorides that have both values, where the mark was 5 of 6. No single step's measured barrier was found. RPBE has no dispersion term, so can put a state that dispersion binds, as it does a large adsorbed molecule, far too high. The methods' agreement is therefore also counted without it. A value “on a cluster” is a hybrid's on the slab, corrected to the named method on a cluster that is cut from it, and so isn't independent of that hybrid's. A search with twice the effort and another seed led DFT to a highest saddle or a product over 0.1 eV lower in 8 of 28 repeated cases (by up to 1.19 eV), and to another sort of outcome in 3. On bare oxides alone, it found a lower one in 4 of 7. "}], "members": [{"member": "GaF₃(01-12) at its fivefold site", "note": "F* + CCl₄ → Cl* + CFCl₃. Once the gas had left, the ligand moved to another atom. A first search with the ligand held on the reacting atom put it 0.2 eV higher in r²SCAN+rVV10. Its own record lists a doubt.", "r²SCAN+rVV10": -0.47, "HSE06-D3(BJ)": -0.5, "rev-vdW-DF2": -0.4, "RPBE": -0.34}, {"member": "HfF₄(100)", "note": "F* + CCl₄ → Cl* + CFCl₃.", "r²SCAN+rVV10": -0.02, "HSE06-D3(BJ)": -0.03, "rev-vdW-DF2": 0.08, "RPBE": 0.14, "ωB97M-V": 0.01}, {"member": "InF₃(01-12)", "note": "F* + CCl₄ → Cl* + CFCl₃. Its own record lists a doubt.", "r²SCAN+rVV10": -0.58, "rev-vdW-DF2": -0.51, "RPBE": -0.43}, {"member": "LaF₃(0001)", "note": "F* + CCl₄ → Cl* + CFCl₃. Its own record lists a doubt.", "r²SCAN+rVV10": -0.42, "HSE06-D3(BJ)": -0.48, "rev-vdW-DF2": -0.27, "RPBE": -0.16}, {"member": "LiF(100)", "note": "F* + CCl₄ → Cl* + CFCl₃. The surface after is in the lowest form that was found with the ligand on that atom, and not the path's own. Its own record lists a doubt.", "r²SCAN+rVV10": 0.03, "rev-vdW-DF2": 0.2, "RPBE": 0.23, "HSE06-D3(BJ)": -0.09, "ωB97M-V": 0.04}, {"member": "ScF₃(100) at its fivefold site", "note": "F* + CCl₄ → Cl* + CFCl₃. Its own record lists a doubt.", "r²SCAN+rVV10": -0.22, "HSE06-D3(BJ)": -0.14, "rev-vdW-DF2": -0.04, "RPBE": 0.1}, {"member": "ZnF₂(110)", "note": "F* + CCl₄ → Cl* + CFCl₃. Its own record lists a doubt.", "r²SCAN+rVV10": -0.52, "HSE06-D3(BJ)": -0.48, "rev-vdW-DF2": -0.45, "RPBE": -0.3}, {"member": "amorphous AlOF", "note": "F* + CCl₄ → Cl* + CFCl₃. The surfaces before and after are each in the lowest form that was found with the ligand on that atom, and not the path's own. In that form, 1 of the surface's own O has changed site. That state's energy includes this, on which the methods can differ much. Any moves count from a rebuilt surface, 0.21 eV below the prepared one in r²SCAN+rVV10, in which the Al atom has 4 F and 2 O as neighbours. An O and an F have also traded sites about 5 Å from that atom, which gives 0.05 eV of that gain. Its own record lists a doubt.", "r²SCAN+rVV10": 0.02, "rev-vdW-DF2": 0.16, "RPBE": 0.18, "HSE06-D3(BJ)": -0.01, "ωB97M-V": 0.06}, {"member": "amorphous Al₂O₃ with 7.2 F per nm²", "note": "F* + CCl₄ → Cl* + CFCl₃. It's on the prepared surface, which can rebuild to a lower form. Its own record lists a doubt.", "r²SCAN+rVV10": -0.03, "HSE06-D3(BJ)": -0.06, "rev-vdW-DF2": 0.08, "RPBE": 0.07}, {"member": "amorphous HfF₄", "note": "F* + CCl₄ → Cl* + CFCl₃. Its own record lists a doubt.", "r²SCAN+rVV10": -0.08, "HSE06-D3(BJ)": -0.08, "rev-vdW-DF2": 0.05, "RPBE": 0.11, "ωB97M-V": -0.04}, {"member": "amorphous HfO₂ with 6.7 F per nm²", "note": "F* + CCl₄ → Cl* + CFCl₃. The whole face can rebuild to a lower form. The gap all but closes on the way. The surfaces before and after are each in the lowest form that was found with the ligand on that atom, and not the path's own. Any moves count from a rebuilt surface, 0.21 eV below the prepared one in r²SCAN+rVV10, in which the Hf atom has 5 F and 1 O as neighbours. An O and an F beside that atom have traded sites. Its own record lists a doubt.", "r²SCAN+rVV10": -0.06, "rev-vdW-DF2": 0.01, "RPBE": 0.05, "HSE06-D3(BJ)": -0.15, "ωB97M-V": -0.03}, {"member": "amorphous SiO₂ with 4.1 F per nm²", "note": "F* + CCl₄ → Cl* + CFCl₃. It's on the prepared surface, which can rebuild to a lower form. Its own record lists a doubt.", "r²SCAN+rVV10": 0.31, "CCSD(T) on a cluster": 0.46, "HSE06-D3(BJ)": 0.28, "rev-vdW-DF2": 0.36, "RPBE": 0.3, "ωB97M-V on a cluster": 0.31}, {"member": "fluorinated monoclinic HfO₂(-111), with 18.3 F per nm²", "note": "F* + CCl₄ → Cl* + CFCl₃. It's on the prepared surface, which can rebuild to a lower form. The surface after is in the lowest form that was found with the ligand on that atom, and not the path's own. Its own record lists a doubt.", "r²SCAN+rVV10": 0.16, "rev-vdW-DF2": 0.25, "RPBE": 0.34, "HSE06-D3(BJ)": 0.09, "ωB97M-V": 0.16}, {"member": "fluorinated monoclinic ZrO₂(-111), with 18.0 F per nm²", "note": "F* + CCl₄ → Cl* + CFCl₃. It's on the prepared surface, which can rebuild to a lower form. The surface after is in the lowest form that was found with the ligand on that atom, and not the path's own. Its own record lists a doubt.", "r²SCAN+rVV10": 0.14, "rev-vdW-DF2": 0.23, "RPBE": 0.33, "HSE06-D3(BJ)": 0.09, "ωB97M-V": 0.18}, {"member": "fluorinated wurtzite ZnO(10-10), with 11.9 F per nm²", "note": "F* + CCl₄ → Cl* + CFCl₃. It's on the prepared surface, which can rebuild to a lower form. The surface after is in the lowest form that was found with the ligand on that atom, and not the path's own. Its own record lists a doubt.", "r²SCAN+rVV10": -0.84, "rev-vdW-DF2": -0.72, "RPBE": -0.59, "HSE06-D3(BJ)": -0.88, "ωB97M-V": -0.79}, {"member": "fluorinated α-Al₂O₃(0001), with 10.2 F per nm²", "note": "F* + CCl₄ → Cl* + CFCl₃. It's on the prepared surface, which can rebuild to a lower form. Its own record lists a doubt.", "r²SCAN+rVV10": -0.06, "HSE06-D3(BJ)": -0.1, "rev-vdW-DF2": 0.04, "RPBE": 0.03, "ωB97M-V": -0.04}, {"member": "fluorinated α-Al₂O₃(0001), with 15.3 F per nm²", "note": "F* + CCl₄ → Cl* + CFCl₃. The gap all but closes on the way. The surface after is in the lowest form that was found with the ligand on that atom, and not the path's own. Its own record lists a doubt.", "r²SCAN+rVV10": 0.89, "rev-vdW-DF2": 0.94, "RPBE": 1.08, "HSE06-D3(BJ)": 0.77, "ωB97M-V": 0.85}, {"member": "fluorinated β-Ga₂O₃(010), with 11.6 F per nm²", "note": "F* + CCl₄ → Cl* + CFCl₃. It's on the prepared surface, which can rebuild to a lower form. The surface after is in the lowest form that was found with the ligand on that atom, and not the path's own. Its own record lists a doubt.", "r²SCAN+rVV10": -0.65, "rev-vdW-DF2": -0.55, "RPBE": -0.44, "HSE06-D3(BJ)": -0.71, "ωB97M-V": -0.6}, {"member": "α-AlF₃(01-12) at its fivefold site", "note": "F* + CCl₄ → Cl* + CFCl₃. Once the gas had left, the ligand moved to another atom. A first search with the ligand held on the reacting atom put it 0.6 eV higher in r²SCAN+rVV10. Its own record lists a doubt.", "r²SCAN+rVV10": 0.09, "HSE06-D3(BJ)": 0.07, "rev-vdW-DF2": 0.18, "RPBE": 0.2}, {"member": "α-AlF₃(01-12) at its sixfold site", "note": "F* + CCl₄ → Cl* + CFCl₃. Its own record lists a doubt.", "r²SCAN+rVV10": 0.09, "HSE06-D3(BJ)": 0.07, "rev-vdW-DF2": 0.18, "RPBE": 0.2, "ωB97M-V": 0.1}, {"member": "α-AlF₃(01-12) with one added AlF₃ unit", "note": "F* + CCl₄ → Cl* + CFCl₃. Its own record lists a doubt.", "r²SCAN+rVV10": 0.05, "HSE06-D3(BJ)": 0.04, "rev-vdW-DF2": 0.15, "RPBE": 0.08, "ωB97M-V": 0.07}, {"member": "α-cristobalite SiO₂(101) with 4.9 F per nm²", "note": "F* + CCl₄ → Cl* + CFCl₃. Its own record lists a doubt.", "r²SCAN+rVV10": 0.28, "CCSD(T) on a cluster": 0.41, "HSE06-D3(BJ)": 0.23, "rev-vdW-DF2": 0.31, "RPBE": 0.3, "ωB97M-V on a cluster": 0.27}, {"member": "β-ZrF₄(-111)", "note": "F* + CCl₄ → Cl* + CFCl₃. Its own record lists a doubt.", "r²SCAN+rVV10": 0.01, "HSE06-D3(BJ)": 0.01, "rev-vdW-DF2": 0.12, "RPBE": 0.13}, {"member": "β-ZrF₄(100)", "note": "F* + CCl₄ → Cl* + CFCl₃.", "r²SCAN+rVV10": -0.01, "HSE06-D3(BJ)": -0.01, "rev-vdW-DF2": 0.11, "RPBE": 0.17, "ωB97M-V": 0.06}, {"member": "β-ZrF₄(100) with one added ZrF₄ unit", "note": "F* + CCl₄ → Cl* + CFCl₃. The surfaces before and after are each in the lowest form that was found with the ligand on that atom, and not the path's own. Any moves count from a rebuilt surface, 0.06 eV below the prepared one in r²SCAN+rVV10, in which the Zr atom has 6 F as neighbours. r²SCAN+rVV10 chose those forms, and in rev-vdW-DF2, RPBE and HSE06-D3(BJ) the path's own starting surface is lower, and in RPBE the path's own product is lower. Its own record lists a doubt.", "r²SCAN+rVV10": -0.01, "rev-vdW-DF2": 0.11, "RPBE": 0.11, "HSE06-D3(BJ)": 0.0, "ωB97M-V": 0.06}]}]}